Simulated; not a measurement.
{"formula": "Mg4Pt5In", "space_group": "P4/mmm", "property": "orbital make-up of the electronic states", "method": {"name": "r²SCAN, with Löwdin's projections of the states", "program": "our DFT code", "known_error": "In our tests on 61 crystals, our DFT code and VASP agreed within 0.05 eV on a centre and 1 point on a share nine times in ten, but another choice of orbitals often changes a share by 10 to 60% of itself, and typically moves a centre by 0.1 eV, or by 0.3 for an early metal's d and 0.7 for a metal's p."}, "notes": ["Our DFT code projects the states on free atoms' orbitals, made orthogonal by Löwdin's method, and our own script averages over energy, so counts and shares are approximate.", "A shell's centre is the mean energy of the middle 80% of its filled states, over all its element's atoms, and its marks are the means around their 10% and 90% points. Its count includes its share of the bonds, so a formally empty shell has one too.", "Energies are from the Fermi level, and states are counted down to −12 eV, or −17 for In 5s and In 5p. A shell may have gaps between its marks, so its centre is a mean and needn't be a level. Weight in a distant band can pull a mark far out, and the centre too.", "Densities of states are of both spins, and are converged to about 5%, except beside narrow peaks and in dips. Those at the Fermi level are averaged over about 0.1 eV, so beside a steep edge they take in its tail.", "These states are calculated without spin–orbit coupling, which would split In 5p and Pt 5d."], "caution": "Some of these results are doubtful; see the notes after them.", "values": {"filled_shells": {"Pt 5d": {"electrons_per_atom": 9.3, "centre_eV": -3.42, "lower_mark_eV": -5.1, "upper_mark_eV": -1.9}, "In 5s": {"electrons_per_atom": 1.0, "centre_eV": -7.3, "lower_mark_eV": -10.4, "upper_mark_eV": -2.5}, "In 5p": {"electrons_per_atom": 2.3, "centre_eV": -4.79, "lower_mark_eV": -8.8, "upper_mark_eV": -1.0}}, "states_at_the_fermi_level_per_eV_per_atom": 0.24, "mean_states_per_eV_per_atom_in_ranges_from_the_fermi_level": {"−1.5 to 0 eV": 0.28, "−0.3 to 0 eV": 0.22, "0 to 0.3 eV": 0.24, "0 to 1.5 eV": 0.29}, "shares_at_the_fermi_level_percent": {"Pt 5d": 36, "In 5p": 12, "In 5s": 2, "the rest": 50}, "states_at_the_fermi_level_per_eV_per_atom_of_its_element": {"Pt 5d": 0.18, "In 5s": 0.038, "In 5p": 0.29}}, "structure": {"cell": {"a": 2.982, "c": 17.866}, "sites": [["Mg", "2g", 0, 0, 0.0977], ["Mg", "2g", 0, 0, 0.2923], ["Pt", "1c", 0.5, 0.5, 0], ["Pt", "2h", 0.5, 0.5, 0.1955], ["Pt", "2h", 0.5, 0.5, 0.3934], ["In", "1b", 0, 0, 0.5]], "relaxed_in": "r²SCAN", "starting_structure": "a calculated one from the Alexandria database"}, "ground_state": {"method": "r²SCAN", "program": "our DFT code", "energy_above_hull_meV_per_atom": 30, "magnetic_order": "none"}, "notes_on_the_results": {"notes": ["Within 1.5 eV of the Fermi level the density of states, per eV and atom and averaged over about 0.1 eV, is highest (0.49) at the lower end of that range. Within 1.5 eV of the Fermi level it is lowest (0.21) at −0.30 eV.", "The rest of the states lies in shells that aren't named, such as most elements' outer s, or in no orbital, as between the atoms. At the Fermi level it is so large that the named shells are a poor description. Most metals' empty p shells aren't projected on, so their neighbours' counts and shares take in part of that weight."]}, "run_times": {"this_property": ["Our DFT code, r²SCAN single point with density of states (10 atoms, 432 k-points, 1,936-point k-mesh for the density of states): 21 s on 16 vCPUs (AMD EPYC)."]}}